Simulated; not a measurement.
{"title": "F₂ splitting its F–F bond, from starts over InF and As, on bare InAs(110) (after 1 F₂)", "sort": "a cation's further halogenation", "process": "chemical etching, by neutral molecules or atoms in a vacuum, with no ions, light or solvent", "equation": "*InF + F₂(g) → *InF–F + F (on 1 As), where F63 is shared with In53", "notation": "A star marks an atom that is bound to the rest of the solid, a dot a dangling bond, and (g) one molecule or atom in the gas. A cation is written with every halogen that touches it, shared ones included, and without its other anions, so that isn't its valence.", "surface": "bare InAs(110). The surface had already been through *In + *As + F₂(g) → *In–F + *As–F. Each earlier step gave the lowest such product that a search found, whatever its barrier.", "molecules": ["F₂, fluorine"], "series": [{"series": "A molecule parts over two of the surface's atoms (the etchant: F₂; the proton's relay: none; the earlier steps: 1 × F₂ on one cation; the atoms to which its halves are drawn: a cation and As)", "what_changes": "the surface and its site", "here": "bare InAs(110); In and As"}, {"series": "A molecule parts over two of the surface's atoms (the etchant: F₂; the proton's relay: none; the surface: bare InAs(110); the atoms to which its halves are drawn: In and As; the earlier steps' gas: F₂)", "what_changes": "the number of earlier steps on that atom", "here": "1"}, {"series": "A molecule parts over two of the surface's atoms (the etchant: X₂; the proton's relay: none; the surface: bare InAs(110); the earlier steps: 1 × X₂ on one In; the atoms to which its halves are drawn: In and As)", "what_changes": "the halogen X", "here": "F"}], "method": {"slab": "The slab was cut from the bulk crystal, with 5 atomic layers and a bare, relaxed back. The lowest 2 are held. For this record DFT relaxed all but the 24 held atoms of the slab's 62 (In₃₀As₃₀F₂), in a periodic cell of 12.90 by 12.16 Å at 90° (1.57 nm²) that is 25 Å high.", "dft": "Plane-wave PAW DFT, with a cutoff of 570 eV (around which the plane waves fade out), a 2×2 mesh of k-points shifted from Γ by 0.5 and 0.5 of a step, Gaussian smearing of 0.01 eV and a dipole correction. Each gas is one molecule in a box, at the same cutoff. Structures were converged on r²SCAN+rVV10's own forces, to 0.03 eV/Å unless a doubt says otherwise, by our optimiser, in which a learned potential only chooses the next point. Each energy is then a single point with a search for lower electronic states, magnetic ones included. The values in HSE06-D3(BJ), rev-vdW-DF2, RPBE and ωB97M-V are such single points on r²SCAN+rVV10's structures, and not those methods' own minima or saddles. RPBE has no dispersion term, so can put a state that dispersion binds, as it does a large adsorbed molecule, far too high.", "search": "Paths were searched with the potential PET-MAD (PET-MAD-S 1.6, learned from r²SCAN without spin), with D3(BJ) added. From 4 choices of reacting atoms it relaxed 112 poses with the bonds half made, tried to climb from 16 of them to saddles, and drove the bonds from 10 other starts, and found 10 paths, repeats included. The choices were of these sorts: over two bonded atoms; over two atoms that aren't bonded. 3 of the lowest paths were then tried in DFT. The record gives one that runs downhill from the gas if there is one, and otherwise the lowest, preferring those without side reactions. Each saddle has a negative curvature in DFT, and was followed down on both sides. A lower path, or another reaction altogether, may exist. Any barrier between the gas and the path's start wasn't searched for in DFT. Beside those counts, a second search from 40 new starts, with another learned potential, offered DFT no further path.", "zero_point_terms": "They are harmonic, from the vibrations of 9 atoms at and around the reacting bonds, with all the others held.", "warnings": "The optimiser's points go through the program's interface for dynamics, which can warn of a trajectory's energy whenever the search jumps to an unrelated structure. A real change of electronic state at a given structure shows against its single point, and is then listed as a doubt."}, "known_errors": ["This sort of step hasn't been checked against measurements. Where 17 saddles from the same search were set against experiments, mostly for small molecules on silicon and metals, r²SCAN+rVV10's energy from the gas was off by 0.38 eV on average (70% of their mean size), and too low in 16.", "In a random 44 steps with a whole barrier, a harder search from another seed moved that by a mean 0.04 eV (3%), and lowered no highest saddle by over 0.05 eV, but in two it found only a barrier 0.3 or 0.5 eV (5 or 48%) higher. Of eight with a partial or stray path, it lowered one by 1.05 eV (75% of those barriers' mean). Of 11 with no barrier, it gave a saddle in one. ", "Energies are electronic ones, extrapolated to no smearing, with no zero-point, thermal or entropy terms and no spin–orbit coupling. They hold for this slab and coverage, and the slab's size wasn't varied for this case.", "A surface that earlier steps prepared may not be in its lowest form. "], "doubts": ["In this step both of the molecule's halves form new bonds. A step in which one atom is taken and the rest escapes as a radical wasn't searched, and may be easier.", "Some of these results are doubtful; see the notes after them."], "reacting_bonds": {"mechanism_searched": "The molecule's F goes to In. Its other F is drawn towards As, but may end elsewhere.", "site_and_mechanism": "over two bonded atoms", "bonds_to_form": ["In49–F63"], "bonds_to_break": ["F63–F64"], "pairs_that_the_search_drew_together": ["As59–F64"], "bonds_free_to_break_or_stay": ["In49–As59"]}, "outcome": "One saddle was found on the path. On its path the gas has already split at other atoms by the path's start, at -5.74 eV in r²SCAN+rVV10, and the way on to the named cation is uphill.", "values": [{"quantity": "barrier, for a later part of the step", "definition": "The energy of the saddle less that of the path's start.", "eV": {"r²SCAN+rVV10": 0.21, "HSE06-D3(BJ)": 0.27, "rev-vdW-DF2": 0.2, "RPBE": 0.26, "ωB97M-V": 0.23}, "agreement": "The slab's 4 methods with dispersion span 0.07 eV, or 33% of r²SCAN+rVV10's value.", "zero_point_term_to_add_eV": {"r²SCAN+rVV10": -0.01}}, {"quantity": "saddle's energy from the gas, for a later part of the step", "definition": "The energy of the saddle less that of the reactants apart. It's negative where the saddle lies below the gas's level.", "eV": {"r²SCAN+rVV10": -5.53, "HSE06-D3(BJ)": -5.37, "rev-vdW-DF2": -5.29, "RPBE": -4.9, "ωB97M-V": -5.52}, "agreement": "The slab's 4 methods with dispersion agree on the sign, and span 0.24 eV, or 4% of r²SCAN+rVV10's value. RPBE, without dispersion, has the same sign as r²SCAN+rVV10.", "zero_point_term_to_add_eV": {"r²SCAN+rVV10": 0.02}}, {"quantity": "reverse barrier, for a part of the step", "definition": "The energy of the saddle less that of the path's end.", "eV": {"r²SCAN+rVV10": 0.09, "HSE06-D3(BJ)": 0.04, "rev-vdW-DF2": 0.07, "RPBE": 0.01, "ωB97M-V": 0.08}, "agreement": "The slab's 4 methods with dispersion span 0.05 eV.", "zero_point_term_to_add_eV": {"r²SCAN+rVV10": -0.01}}, {"quantity": "adsorption energy", "definition": "The energy of the adsorbed complex less that of the reactants apart. It's negative where the gas binds, before it reacts. Only places near the reacting sites were searched.", "eV": {"r²SCAN+rVV10": -0.23, "HSE06-D3(BJ)": -0.01, "rev-vdW-DF2": -0.21, "RPBE": -0.01}, "agreement": "The slab's 3 methods with dispersion agree on the sign, and span 0.22 eV, or 96% of r²SCAN+rVV10's value.", "zero_point_term_to_add_eV": {"r²SCAN+rVV10": 0.02}}, {"quantity": "reaction energy", "definition": "The energy of the path's end less that of the reactants apart. It's negative where the step releases energy. The product is the minimum in which this path ends, and may not be the lowest.", "eV": {"r²SCAN+rVV10": -5.62, "HSE06-D3(BJ)": -5.4, "rev-vdW-DF2": -5.36, "RPBE": -4.91, "ωB97M-V": -5.6}, "agreement": "The slab's 4 methods with dispersion agree on the sign, and span 0.26 eV, or 5% of r²SCAN+rVV10's value. RPBE, without dispersion, has the same sign as r²SCAN+rVV10.", "zero_point_term_to_add_eV": {"r²SCAN+rVV10": 0.03}}], "notes": ["A separate search over sites and conformers found no product of this equation alone that lies more than 0.05 eV below this path's.", "In the potential, 2 of the 10 paths that were found reached the product with no saddle.", "No rate is given, since the barrier or the vibrations that were calculated don't support one."], "states": {"about": "All of these are r²SCAN+rVV10's, unless a key names another method. An atom's number is its place in the cell, and a bonded neighbour is any atom within about 1.3 times the sum of the covalent radii, which at a saddle can be a mere contact. Energies count from the surface before the step, with any arriving gas far away. An imaginary wavenumber is from DFT's curvature along a direction that the optimiser's model gave, so its size is a lower limit. A slab's gap and edges are those of the whole thin slab at its k-points, surface states and underside included, so they aren't the material's own. Those points omit Γ, so they can overstate even the slab's gap, and serve only to compare states. Where a molecule has no bound empty level, its LUMO is a state of its box. The dipole is the whole cell's, and is positive where its positive end is on top.", "in_order": [{"state": "the surface before the step", "is": "a minimum", "lengths_Å": {"In49–As59": 2.6}, "bonded_neighbours_Å": {"In49": "F61 1.98, As59 2.60, As43 2.63, As55 2.76", "As59": "In53 2.59, In49 2.60, In38 2.64"}, "bader_charges_e": {"In49": 1.14, "As59": -0.64}, "gap_eV": {"r²SCAN+rVV10": 1.73, "HSE06-D3(BJ)": 2.05}, "band_edges_from_the_vacuum_eV": {"r²SCAN+rVV10": {"highest_filled": -5.82, "lowest_empty": -4.09}, "HSE06-D3(BJ)": {"highest_filled": -5.98, "lowest_empty": -3.94}}, "dipole_e_Å": -0.37}, {"state": "the arriving gas", "is": "a molecule of F₂", "lengths_Å": {"F63–F64": 1.4}, "bonded_neighbours_Å": {"F63": "F64 1.40", "F64": "F63 1.40"}, "bader_charges_e": {"F63": 0.0, "F64": 0.0}, "homo_lumo_gap_eV": {"r²SCAN+rVV10": 4.73, "HSE06-D3(BJ)": 7.19}}, {"state": "the adsorbed complex", "is": "a minimum off the path, the lowest that was found with the gas whole, which may lie at another site", "energy_eV": -0.23, "lengths_Å": {"F63–F64": 1.44, "F63–In49": 2.86, "F63–F61": 2.23}, "bonded_neighbours_Å": {"In49": "F61 2.00, As59 2.59, As43 2.63, As55 2.75", "F61": "In49 2.00", "F63": "F64 1.44", "F64": "F63 1.44"}, "bader_charges_e": {"In49": 1.14, "F61": -0.7, "F63": -0.04, "F64": -0.05, "sum over the atoms from the gas": -0.1}, "gap_eV": {"r²SCAN+rVV10": 0.84, "HSE06-D3(BJ)": 1.8}, "dipole_e_Å": -0.45}, {"state": "the path's start", "is": "a minimum", "energy_eV": -5.74, "lengths_Å": {"In49–F63": 4.9, "F63–F64": 4.59, "As59–F64": 1.77, "In49–As59": 2.65}, "bonded_neighbours_Å": {"In49": "F61 1.96, As43 2.62, As59 2.65, As55 2.68", "As59": "F64 1.77, In49 2.65, In38 2.68, In53 2.71", "F63": "In53 1.98", "F64": "As59 1.77"}, "bader_charges_e": {"In49": 1.17, "As59": 0.11, "F63": -0.75, "F64": -0.68, "sum over the atoms from the gas": -1.43}, "gap_eV": {"r²SCAN+rVV10": 1.72, "HSE06-D3(BJ)": 2.07}, "dipole_e_Å": -0.73, "other_bonds_since_the_reactants": "In53–F63 formed"}, {"state": "the saddle", "is": "a saddle", "energy_eV": -5.53, "lengths_Å": {"In49–F63": 2.9, "F63–F64": 3.91, "As59–F64": 1.77, "In49–As59": 2.63}, "angles_deg": {"F64–F63–In49": 63, "As59–In49–F63": 68}, "imaginary_wavenumber_per_cm": 70, "bonded_neighbours_Å": {"In49": "F61 1.95, As59 2.63, As43 2.65, As55 2.86", "As59": "F64 1.77, In38 2.62, In49 2.63, In53 2.68", "F63": "In53 2.04", "F64": "As59 1.77"}, "bader_charges_e": {"In49": 1.27, "As59": 0.13, "F63": -0.77, "F64": -0.68, "sum over the atoms from the gas": -1.46}, "gap_eV": {"r²SCAN+rVV10": 1.72, "HSE06-D3(BJ)": 2.06}, "dipole_e_Å": -0.61, "other_bonds_since_the_reactants": "In53–F63 formed"}, {"state": "the path's end", "is": "a minimum", "energy_eV": -5.62, "lengths_Å": {"In49–F63": 2.23, "F63–F64": 3.93, "As59–F64": 1.77, "In49–As59": 2.64}, "bonded_neighbours_Å": {"In49": "F61 1.95, F63 2.23, As59 2.64, As43 2.66, As55 3.11", "As59": "F64 1.77, In38 2.62, In49 2.64, In53 2.66", "F63": "In53 2.18, In49 2.23", "F64": "As59 1.77"}, "bader_charges_e": {"In49": 1.4, "As59": 0.11, "F63": -0.79, "F64": -0.68, "sum over the atoms from the gas": -1.47}, "gap_eV": {"r²SCAN+rVV10": 1.71, "HSE06-D3(BJ)": 2.05}, "dipole_e_Å": -0.56, "other_bonds_since_the_reactants": "In53–F63 formed"}]}, "structures": {"about": "Positions in Å of the reacting groups and the atoms that hold them, with the vacuum along +z. The minima and saddles are r²SCAN+rVV10's. The slab is periodic in its plane, so two bonded atoms may be printed a cell apart.", "the path's start": "In38 2.15 3.05 12.66; As43 4.30 -1.55 12.70; In49 4.25 -0.11 14.89; In53 -0.30 0.02 14.83; As55 6.44 1.41 14.66; As59 2.05 1.37 14.74; F61 4.51 -1.31 16.42; F63 -0.30 -1.39 16.22; F64 2.09 2.53 16.08", "the saddle": "In38 2.23 3.23 12.50; As43 4.25 -1.52 12.78; In49 3.90 -0.19 15.04; In53 -0.06 0.05 14.71; As55 6.32 1.31 14.74; As59 2.08 1.65 14.58; F61 4.47 -1.22 16.59; F63 1.25 -1.07 15.80; F64 1.98 2.77 15.95", "the path's end": "In38 2.24 3.29 12.44; As43 4.24 -1.51 12.81; In49 3.63 -0.35 15.13; In53 0.02 0.13 14.58; As55 6.27 1.27 14.81; As59 2.13 1.75 14.55; F61 4.46 -1.17 16.69; F63 1.56 -1.04 15.59; F64 1.92 2.86 15.91"}, "notes_on_the_results": {"doubts": ["At the path's start F63–F64 parted already. No saddle was located for that, and one may lie higher.", "One of the potential's lowest adsorbed complexes reacted as DFT relaxed it, by this step or another, so there may be a way with no barrier."]}, "run_times": ["search for the lowest product with the learned potential PET-MAD and D3(BJ), 2 runs (62 to 64 atoms): 126 to 160 s each on 16 vCPUs (AMD EPYC).", "r²SCAN+rVV10 relaxation, with the learned potential PET-MAD choosing the steps, 9 runs (60 to 64 atoms): 51 to 741 s each on 16 vCPUs (AMD EPYC, Intel Xeon).", "r²SCAN+rVV10 single point, with a search for lower electronic states, 12 runs (60 to 64 atoms): 125 to 632 s each on 16 vCPUs (AMD EPYC, Intel Xeon).", "r²SCAN+rVV10 relaxation of a molecule in the DFT code, with the learned potential PET-MAD choosing the steps (2 atoms): 16 s on 8 vCPUs (AMD EPYC).", "r²SCAN+rVV10 single point of a molecule in the DFT code, with a search for lower electronic states (2 atoms): 18 s on 8 vCPUs (AMD EPYC).", "relaxations with the learned potential PET-MAD and D3(BJ) (62 atoms): 40 s on 8 vCPUs (Intel Xeon).", "search for the step's paths with the learned potential PET-MAD and D3(BJ) (64 atoms): 532 s on 16 vCPUs (Intel Xeon).", "starts for a second search with the learned potential PET-MAD and D3(BJ) (64 atoms): 111 s on 8 vCPUs (Intel Xeon).", "searches for saddles and their ends with a learned potential, and not DFT (64 atoms): 255 s on one shared H100.", "r²SCAN+rVV10 search for saddles and their ends in the DFT code, with the learned potential PET-MAD choosing the steps, 3 runs (64 atoms): 1,527 to 4,771 s each on 16 vCPUs (AMD EPYC).", "rev-vdW-DF2 single point of a molecule in the DFT code, with a search for lower electronic states (2 atoms): 8 s on 8 vCPUs (AMD EPYC).", "RPBE single point of a molecule in the DFT code, with a search for lower electronic states (2 atoms): 5 s on 8 vCPUs (AMD EPYC).", "HSE06-D3(BJ) single point of a molecule in the DFT code, with a search for lower electronic states (2 atoms): 14 s on 8 vCPUs (AMD EPYC).", "ωB97M-V single point of a molecule in the DFT code, with a search for lower electronic states (2 atoms): 33 s on 8 vCPUs (AMD EPYC).", "rev-vdW-DF2 single point, with a search for lower electronic states, 2 runs (62 to 64 atoms): 123 to 213 s each on 16 vCPUs (AMD EPYC, Intel Xeon).", "RPBE single point, with a search for lower electronic states, 2 runs (62 to 64 atoms): 122 to 233 s each on 16 vCPUs (Intel Xeon).", "HSE06-D3(BJ) single point, with a search for lower electronic states, 2 runs (62 to 64 atoms): 28 to 30 s each on one H100.", "ωB97M-V single point, with a search for lower electronic states (62 atoms): 85 s on one H100.", "rev-vdW-DF2 single points on 3 structures in the DFT code, with a search for lower electronic states (64 atoms): 971 s on 16 vCPUs (Intel Xeon).", "RPBE single points on 3 structures in the DFT code, with a search for lower electronic states (64 atoms): 535 s on 16 vCPUs (Intel Xeon).", "HSE06-D3(BJ) single points on 3 structures in the DFT code, with a search for lower electronic states (64 atoms): 81 s on one H100.", "ωB97M-V single points on 3 structures in the DFT code, with a search for lower electronic states (64 atoms): 251 s on one H100.", "r²SCAN+rVV10 force constants by finite differences in the DFT code, 5 runs (62 to 64 atoms): 849 to 2,004 s each on 16 vCPUs (AMD EPYC, Intel Xeon).", "r²SCAN+rVV10 force constants by finite differences in the DFT code (2 atoms): 20 s on 8 vCPUs (AMD EPYC)."]}